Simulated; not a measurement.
{"formula": "EuNiPH", "space_group": "P4/nmm", "property": "magnetic ground state among collinear orders", "method": {"name": "r²SCAN", "program": "dft", "known_error": "On compounds whose moments are Eu's in our tests, it told rightly whether a magnet has a net moment or is an antiferromagnet in 40 of 65, gave a net moment to 25 of the 51 antiferromagnets, and gave moments to all 6 that have no magnetic order. Its competing phases and elements may have used any of our builds. Put on one zero, their energies agreed within 0.13 meV per atom in nine of ten, but about one magnetic run in fifty ended in another state."}, "notes": ["The moments are spins alone, and a site's is that within a sphere whose radius is about 0.4 of its atom's shortest bond.", "r²SCAN puts Eu's filled 4f levels too high, which narrows the gap of a compound of divalent Eu or closes it, and its volume can be 5% too small.", "r²SCAN can choose the wrong magnetic order in a metal."], "caution": "Some of these results are doubtful; see the notes after them.", "values": {"magnetic_order": "antiferromagnetic", "kind_of_order_is_decided_in_this_method": true, "net_moment_μB_per_formula_unit": 0.0, "site_moments_μB": {"Eu": [6.47, -6.47]}, "list_of_orders": [{"order": "the ground state's order (spins opposed in all of the Eu–Eu pairs at 3.85 Å, none at 3.87 Å and all at 5.84 Å)", "energy_meV_per_magnetic_atom": -18.9}, {"order": "spins opposed in half of the Eu–Eu pairs at 3.85 Å, all at 3.87 Å and half at 5.84 Å", "energy_meV_per_magnetic_atom": -18.7}, {"order": "spins opposed in half of the Eu–Eu pairs at 3.85 Å, half at 3.87 Å and half at 5.84 Å", "energy_meV_per_magnetic_atom": -11.3}, {"order": "spins opposed in none of the Eu–Eu pairs at 3.85 Å, none at 3.87 Å and all at 5.84 Å", "energy_meV_per_magnetic_atom": -10.5}, {"order": "parallel spins", "energy_meV_per_magnetic_atom": 0}]}, "structure": {"origin_choice": 2, "cell": {"a": 3.874, "c": 7.871}, "sites": [["Eu", "2c", 0.25, 0.25, 0.3277], ["Ni", "2a", 0.75, 0.25, 0], ["P", "2c", 0.25, 0.25, 0.8554], ["H", "2b", 0.75, 0.25, 0.5]], "relaxed_in": "r²SCAN", "starting_structure": "a calculated one, made by putting other elements into a structure from the Materials Project or the Crystallography Open Database and relaxing it with the learned potential PET-OMat"}, "ground_state": {"method": "r²SCAN", "program": "dft", "energy_above_hull_meV_per_atom": 0}, "notes_on_the_results": {"notes": ["By their coarse meshes of k-points, the list's energies can be several meV off.", "Spins are opposed in all of the Eu–Eu pairs at 3.85 Å and in none at 3.87 Å. The spins form alternating (001) layers, 2.7 to 5.2 Å apart.", "This is the lowest state found from six collinear starts. The list's distances and energies, per Eu, are from rougher runs with fewer k-points, on the structure relaxed from parallel spins. With the full k-points, and relaxed only where that promised a gain, this state lies 14.0 meV per Eu below parallel spins. Relaxing this order promised next to no gain, so its structure is the one to which the parallel start relaxed. The list leaves out further states, from +0.1 up."]}}